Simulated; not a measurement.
{"formula": "C4H11GaN2S2", "space_group": "P2_1/c", "property": "electric field gradients and quadrupole couplings", "method": {"name": "r²SCAN+rVV10", "program": "dft", "known_error": "In our tests on 74 crystals, 83 quadrupole couplings of various elements lay typically 10% from the measured ones, and within 25% four times in five, though small ones can be far off."}, "notes": ["The gradients are for atoms at rest. Vzz is the tensor's principal value of largest size. A coupling is the size of eQVzz/h, for the isotope's tabulated quadrupole moment Q (Stone, IAEA, INDC(NDS)-0833, 2021). A site's number counts its element's sites in the structure's order.", "Our tests had no ²H, and no ¹⁴N in a molecule. Where water or a CH₃, NH₃ or NH₄ group turns, a measured coupling is an average, and can be far smaller.", "The remaining notes are on the crystal's structure and ground state.", "The gap in r²SCAN+rVV10 is typically 20 to 30% too narrow, by our tests."], "structure": {"cell": {"a": 6.015, "b": 15.563, "c": 8.581, "beta": 104.85}, "sites": [["N", "4e", 0.2039, 0.1469, 0.394], ["N", "4e", 0.2161, 0.2051, 0.712], ["H", "4e", 0.0695, 0.6021, 0.0122], ["H", "4e", 0.0761, 0.2082, 0.0262], ["H", "4e", 0.1276, 0.7406, 0.8883], ["H", "4e", 0.1463, 0.6813, 0.1628], ["H", "4e", 0.1737, 0.0994, 0.3084], ["H", "4e", 0.1591, 0.1538, 0.7686], ["H", "4e", 0.2449, 0.2415, 0.2937], ["H", "4e", 0.3256, 0.0538, 0.5782], ["H", "4e", 0.4477, 0.6571, 0.7261], ["H", "4e", 0.4625, 0.6013, 0.0042], ["H", "4e", 0.495, 0.2403, 0.6249], ["Ga", "4e", 0.2511, 0.5029, 0.4977], ["C", "4e", -0.0105, 0.1615, 0.4418], ["C", "4e", 0.027, 0.2305, 0.57], ["C", "4e", 0.3805, 0.1145, 0.5331], ["C", "4e", 0.4307, 0.1811, 0.6658], ["S", "4e", 0.0693, 0.543, 0.6915], ["S", "4e", 0.4766, 0.6009, 0.4154]], "relaxed_in": "r²SCAN+rVV10", "starting_structure": "a measured one from the Crystallography Open Database"}, "values": {"sites": {"N1": {"Vzz_1e21_V_per_m2": -8.67, "asymmetry": 0.29, "isotope": "14N", "quadrupole_coupling_size_MHz": 4.28, "highest_NQR_line_MHz": 3.53}, "N2": {"Vzz_1e21_V_per_m2": -2.84, "asymmetry": 0.7, "isotope": "14N", "quadrupole_coupling_size_MHz": 1.41, "highest_NQR_line_MHz": 1.3}, "H1": {"Vzz_1e21_V_per_m2": 2.55, "asymmetry": 0.05, "isotope": "2H", "quadrupole_coupling_size_MHz": 0.177, "highest_NQR_line_MHz": 0.135}, "H2": {"Vzz_1e21_V_per_m2": 2.61, "asymmetry": 0.06, "isotope": "2H", "quadrupole_coupling_size_MHz": 0.18, "highest_NQR_line_MHz": 0.138}, "H3": {"Vzz_1e21_V_per_m2": 2.73, "asymmetry": 0.07, "isotope": "2H", "quadrupole_coupling_size_MHz": 0.189, "highest_NQR_line_MHz": 0.145}, "H4": {"Vzz_1e21_V_per_m2": 2.69, "asymmetry": 0.06, "isotope": "2H", "quadrupole_coupling_size_MHz": 0.186, "highest_NQR_line_MHz": 0.143}, "H5": {"Vzz_1e21_V_per_m2": 3.14, "asymmetry": 0.13, "isotope": "2H", "quadrupole_coupling_size_MHz": 0.217, "highest_NQR_line_MHz": 0.17}, "H6": {"Vzz_1e21_V_per_m2": 2.67, "asymmetry": 0.03, "isotope": "2H", "quadrupole_coupling_size_MHz": 0.185, "highest_NQR_line_MHz": 0.14}, "H7": {"Vzz_1e21_V_per_m2": 1.61, "asymmetry": 0.04, "isotope": "2H", "quadrupole_coupling_size_MHz": 0.111, "highest_NQR_line_MHz": 0.084}, "H8": {"Vzz_1e21_V_per_m2": 2.55, "asymmetry": 0.04, "isotope": "2H", "quadrupole_coupling_size_MHz": 0.176, "highest_NQR_line_MHz": 0.134}, "H9": {"Vzz_1e21_V_per_m2": 2.63, "asymmetry": 0.04, "isotope": "2H", "quadrupole_coupling_size_MHz": 0.182, "highest_NQR_line_MHz": 0.138}, "H10": {"Vzz_1e21_V_per_m2": 2.73, "asymmetry": 0.03, "isotope": "2H", "quadrupole_coupling_size_MHz": 0.189, "highest_NQR_line_MHz": 0.143}, "H11": {"Vzz_1e21_V_per_m2": 2.56, "asymmetry": 0.08, "isotope": "2H", "quadrupole_coupling_size_MHz": 0.177, "highest_NQR_line_MHz": 0.136}, "Ga": {"Vzz_1e21_V_per_m2": -2.36, "asymmetry": 0.6, "Vzz_axis": "at 34° to its shortest bond (to S)", "isotope": "69Ga", "quadrupole_coupling_size_MHz": 9.76, "highest_NQR_line_MHz": 5.17}, "C1": {"Vzz_1e21_V_per_m2": 2.1, "asymmetry": 0.55}, "C2": {"Vzz_1e21_V_per_m2": 3.45, "asymmetry": 0.14}, "C3": {"Vzz_1e21_V_per_m2": 2.21, "asymmetry": 0.45}, "C4": {"Vzz_1e21_V_per_m2": 3.92, "asymmetry": 0.29}, "S1": {"Vzz_1e21_V_per_m2": -8.53, "asymmetry": 0.58, "isotope": "33S", "quadrupole_coupling_size_MHz": 14.3, "highest_NQR_line_MHz": 7.55}, "S2": {"Vzz_1e21_V_per_m2": -10.0, "asymmetry": 0.56, "isotope": "33S", "quadrupole_coupling_size_MHz": 16.8, "highest_NQR_line_MHz": 8.84}}}, "ground_state": {"method": "r²SCAN+rVV10", "program": "dft", "energy_above_hull_meV_per_atom": 96, "magnetic_order": "none"}, "notes_on_the_results": {"notes": ["By Löwdin's projections, Ga's p orbital along the axis of Vzz holds 0.53 electrons, and the two across it 0.58 each on average. These counts move charge from anions to cations, so they compare only between sites with like neighbours, and to about 0.03 electron. In our tests an imbalance of under 0.2 electron followed the gradient poorly."]}, "run_times": {"this_property": ["r²SCAN+rVV10 single point with electric field gradients (80 atoms, 48 k-points): 22 s on 16 vCPUs (AMD EPYC).", "r²SCAN+rVV10 single point (80 atoms, 48 k-points): 37 s on 16 vCPUs (AMD EPYC).", "Together these used 16 vCPU-minutes."]}}